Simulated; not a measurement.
{"series": "dissociative adsorption, as the crystal changes (reaction: GeH₃Cl(g) → GeH₃* + Cl*; face: (110); cover of the other sites: H; site: two bonded surface atoms)", "what_changes": "the crystal", "about": "These values are gathered from the members' own records, and the series may have further members that aren't given here. A pair of members is compared in the methods that have both. The methods disagree on it if two put it in opposite orders, each by more than any stated margin, and it's otherwise too close to tell if one is within that margin. Signs are counted likewise. A percentage is null where the mean size is within the margin. Agreement between methods doesn't show that they're right.", "quantities": [{"quantity": "the barrier from the lowest earlier minimum on the surface to the saddle, in eV", "methods_and_checks": ["Plane-wave PAW DFT on slabs in the DFT code, with no zero-point terms. A learned potential proposed the structures, r²SCAN+rVV10 converged them, and any other method is a single point on those. This sort of step missed our check against measurements. Against 3 measured activation energies of hydrides' and HCl's sticking on Si(001) and Ge(001), with zero-point terms added and the lowest of our mechanisms for each, r²SCAN+rVV10 was off by 0.33 eV on average (98% of their mean size), and too low in each. On the same structures the error was 0.26 eV (77%) in HSE06-D3(BJ), 0.21 eV (62%) in rev-vdW-DF2, 0.19 eV (57%) in RPBE. An apparent activation energy of sticking is only a rough measure of the saddle's energy from the gas. RPBE has no dispersion term, so can put a state that dispersion binds, as it does a large adsorbed molecule, far too high. The methods' agreement is therefore also counted without it. A value “on a cluster” is a hybrid's on the slab, corrected to the named method on a cluster that is cut from it, and so isn't independent of that hybrid's."], "members": [{"member": "Ge, at two bonded surface atoms (bare Ge and bare Ge)", "r²SCAN+rVV10": 0.36, "HSE06-D3(BJ)": 0.37, "rev-vdW-DF2": 0.42, "RPBE": 0.44, "ωB97M-V on a cluster": 0.49}, {"member": "Si, at two bonded surface atoms (bare Si and bare Si)", "r²SCAN+rVV10": 0.08, "CCSD(T) on a cluster": 0.16, "HSE06-D3(BJ)": 0.07, "rev-vdW-DF2": 0.08, "RPBE": 0.08, "ωB97M-V on a cluster": 0.16}], "agreement": {"margin": 0.03, "all methods but RPBE and ωB97M-V on a cluster and CCSD(T) on a cluster": {"on_each_member's_sign": {"agree": 2, "disagree": 0}, "on_each_pair's_order": {"agree": 1, "disagree": 0}}, "all methods": {"on_each_member's_sign": {"agree": 2, "disagree": 0}, "on_each_pair's_order": {"agree": 1, "disagree": 0}}, "HSE06-D3(BJ) against r²SCAN+rVV10": {"on_each_member's_sign": {"agree": 2, "disagree": 0}, "on_each_pair's_order": {"agree": 1, "disagree": 0}, "mean_difference": 0.0, "mean_absolute_difference_as_percent_of_the_mean_size": 4.5, "mean_absolute_difference_in_changes_between_members_as_percent_of_their_mean_size": 7.1}, "rev-vdW-DF2 against r²SCAN+rVV10": {"on_each_member's_sign": {"agree": 2, "disagree": 0}, "on_each_pair's_order": {"agree": 1, "disagree": 0}, "mean_difference": 0.03, "mean_absolute_difference_as_percent_of_the_mean_size": 13.6, "mean_absolute_difference_in_changes_between_members_as_percent_of_their_mean_size": 21.4}, "RPBE against r²SCAN+rVV10": {"on_each_member's_sign": {"agree": 2, "disagree": 0}, "on_each_pair's_order": {"agree": 1, "disagree": 0}, "mean_difference": 0.04, "mean_absolute_difference_as_percent_of_the_mean_size": 18.2, "mean_absolute_difference_in_changes_between_members_as_percent_of_their_mean_size": 28.6}, "ωB97M-V on a cluster against r²SCAN+rVV10": {"on_each_member's_sign": {"agree": 2, "disagree": 0}, "on_each_pair's_order": {"agree": 1, "disagree": 0}, "mean_difference": 0.105, "mean_absolute_difference_as_percent_of_the_mean_size": 47.7, "mean_absolute_difference_in_changes_between_members_as_percent_of_their_mean_size": 17.9}}}, {"quantity": "the largest rise on the whole way from the reactants to the products, any desorption included, in eV", "methods_and_checks": ["Plane-wave PAW DFT on slabs in the DFT code, with no zero-point terms. A learned potential proposed the structures, r²SCAN+rVV10 converged them, and any other method is a single point on those. This sort of step missed our check against measurements. Against 3 measured activation energies of hydrides' and HCl's sticking on Si(001) and Ge(001), with zero-point terms added and the lowest of our mechanisms for each, r²SCAN+rVV10 was off by 0.33 eV on average (98% of their mean size), and too low in each. On the same structures the error was 0.26 eV (77%) in HSE06-D3(BJ), 0.21 eV (62%) in rev-vdW-DF2, 0.19 eV (57%) in RPBE. An apparent activation energy of sticking is only a rough measure of the saddle's energy from the gas. RPBE has no dispersion term, so can put a state that dispersion binds, as it does a large adsorbed molecule, far too high. The methods' agreement is therefore also counted without it. A value “on a cluster” is a hybrid's on the slab, corrected to the named method on a cluster that is cut from it, and so isn't independent of that hybrid's."], "members": [{"member": "Ge, at two bonded surface atoms (bare Ge and bare Ge)", "r²SCAN+rVV10": 0.36, "HSE06-D3(BJ)": 0.37, "rev-vdW-DF2": 0.42, "RPBE": 0.63, "ωB97M-V on a cluster": 0.49}, {"member": "Si, at two bonded surface atoms (bare Si and bare Si)", "r²SCAN+rVV10": 0.08, "CCSD(T) on a cluster": 0.16, "HSE06-D3(BJ)": 0.07, "rev-vdW-DF2": 0.08, "RPBE": 0.21, "ωB97M-V on a cluster": 0.16}], "agreement": {"margin": 0.03, "all methods but RPBE and ωB97M-V on a cluster and CCSD(T) on a cluster": {"on_each_member's_sign": {"agree": 2, "disagree": 0}, "on_each_pair's_order": {"agree": 1, "disagree": 0}}, "all methods": {"on_each_member's_sign": {"agree": 2, "disagree": 0}, "on_each_pair's_order": {"agree": 1, "disagree": 0}}, "HSE06-D3(BJ) against r²SCAN+rVV10": {"on_each_member's_sign": {"agree": 2, "disagree": 0}, "on_each_pair's_order": {"agree": 1, "disagree": 0}, "mean_difference": 0.0, "mean_absolute_difference_as_percent_of_the_mean_size": 4.5, "mean_absolute_difference_in_changes_between_members_as_percent_of_their_mean_size": 7.1}, "rev-vdW-DF2 against r²SCAN+rVV10": {"on_each_member's_sign": {"agree": 2, "disagree": 0}, "on_each_pair's_order": {"agree": 1, "disagree": 0}, "mean_difference": 0.03, "mean_absolute_difference_as_percent_of_the_mean_size": 13.6, "mean_absolute_difference_in_changes_between_members_as_percent_of_their_mean_size": 21.4}, "RPBE against r²SCAN+rVV10": {"on_each_member's_sign": {"agree": 2, "disagree": 0}, "on_each_pair's_order": {"agree": 1, "disagree": 0}, "mean_difference": 0.2, "mean_absolute_difference_as_percent_of_the_mean_size": 90.9, "mean_absolute_difference_in_changes_between_members_as_percent_of_their_mean_size": 50.0}, "ωB97M-V on a cluster against r²SCAN+rVV10": {"on_each_member's_sign": {"agree": 2, "disagree": 0}, "on_each_pair's_order": {"agree": 1, "disagree": 0}, "mean_difference": 0.105, "mean_absolute_difference_as_percent_of_the_mean_size": 47.7, "mean_absolute_difference_in_changes_between_members_as_percent_of_their_mean_size": 17.9}}}, {"quantity": "the saddle's energy from the gas, in eV", "methods_and_checks": ["Plane-wave PAW DFT on slabs in the DFT code, with no zero-point terms. A learned potential proposed the structures, r²SCAN+rVV10 converged them, and any other method is a single point on those. This sort of step missed our check against measurements. Against 3 measured activation energies of hydrides' and HCl's sticking on Si(001) and Ge(001), with zero-point terms added and the lowest of our mechanisms for each, r²SCAN+rVV10 was off by 0.33 eV on average (98% of their mean size), and too low in each. On the same structures the error was 0.26 eV (77%) in HSE06-D3(BJ), 0.21 eV (62%) in rev-vdW-DF2, 0.19 eV (57%) in RPBE. An apparent activation energy of sticking is only a rough measure of the saddle's energy from the gas. RPBE has no dispersion term, so can put a state that dispersion binds, as it does a large adsorbed molecule, far too high. The methods' agreement is therefore also counted without it. A value “on a cluster” is a hybrid's on the slab, corrected to the named method on a cluster that is cut from it, and so isn't independent of that hybrid's."], "members": [{"member": "Ge, at two bonded surface atoms (bare Ge and bare Ge)", "r²SCAN+rVV10": -0.1, "HSE06-D3(BJ)": -0.19, "rev-vdW-DF2": 0.04, "RPBE": 0.63, "ωB97M-V on a cluster": -0.08}, {"member": "Si, at two bonded surface atoms (bare Si and bare Si)", "r²SCAN+rVV10": -0.45, "CCSD(T) on a cluster": -0.38, "HSE06-D3(BJ)": -0.57, "rev-vdW-DF2": -0.42, "RPBE": 0.21, "ωB97M-V on a cluster": -0.48}], "agreement": {"margin": 0.03, "all methods but RPBE and ωB97M-V on a cluster and CCSD(T) on a cluster": {"on_each_member's_sign": {"agree": 1, "disagree": 1}, "on_each_pair's_order": {"agree": 1, "disagree": 0}}, "all methods": {"on_each_member's_sign": {"agree": 0, "disagree": 2}, "on_each_pair's_order": {"agree": 1, "disagree": 0}}, "HSE06-D3(BJ) against r²SCAN+rVV10": {"on_each_member's_sign": {"agree": 2, "disagree": 0}, "on_each_pair's_order": {"agree": 1, "disagree": 0}, "mean_difference": -0.105, "mean_absolute_difference_as_percent_of_the_mean_size": 38.2, "mean_absolute_difference_in_changes_between_members_as_percent_of_their_mean_size": 8.6}, "rev-vdW-DF2 against r²SCAN+rVV10": {"on_each_member's_sign": {"agree": 1, "disagree": 1}, "on_each_pair's_order": {"agree": 1, "disagree": 0}, "mean_difference": 0.085, "mean_absolute_difference_as_percent_of_the_mean_size": 30.9, "mean_absolute_difference_in_changes_between_members_as_percent_of_their_mean_size": 31.4}, "RPBE against r²SCAN+rVV10": {"on_each_member's_sign": {"agree": 0, "disagree": 2}, "on_each_pair's_order": {"agree": 1, "disagree": 0}, "mean_difference": 0.695, "mean_absolute_difference_as_percent_of_the_mean_size": 252.7, "mean_absolute_difference_in_changes_between_members_as_percent_of_their_mean_size": 20.0}, "ωB97M-V on a cluster against r²SCAN+rVV10": {"on_each_member's_sign": {"agree": 2, "disagree": 0}, "on_each_pair's_order": {"agree": 1, "disagree": 0}, "mean_difference": -0.005, "mean_absolute_difference_as_percent_of_the_mean_size": 9.1, "mean_absolute_difference_in_changes_between_members_as_percent_of_their_mean_size": 14.3}}}, {"quantity": "the adsorption energy, in eV", "methods_and_checks": ["Plane-wave PAW DFT on slabs in the DFT code, with no zero-point terms. A learned potential proposed the structures, r²SCAN+rVV10 converged them, and any other method is a single point on those. This sort of step missed our check against measurements. Against 3 measured activation energies of hydrides' and HCl's sticking on Si(001) and Ge(001), with zero-point terms added and the lowest of our mechanisms for each, r²SCAN+rVV10 was off by 0.33 eV on average (98% of their mean size), and too low in each. On the same structures the error was 0.26 eV (77%) in HSE06-D3(BJ), 0.21 eV (62%) in rev-vdW-DF2, 0.19 eV (57%) in RPBE. An apparent activation energy of sticking is only a rough measure of the saddle's energy from the gas. RPBE has no dispersion term, so can put a state that dispersion binds, as it does a large adsorbed molecule, far too high. The methods' agreement is therefore also counted without it. A value “on a cluster” is a hybrid's on the slab, corrected to the named method on a cluster that is cut from it, and so isn't independent of that hybrid's."], "members": [{"member": "Ge, at two bonded surface atoms (bare Ge and bare Ge)", "r²SCAN+rVV10": -0.46, "HSE06-D3(BJ)": -0.56, "rev-vdW-DF2": -0.38, "RPBE": 0.19, "ωB97M-V on a cluster": -0.57}, {"member": "Si, at two bonded surface atoms (bare Si and bare Si)", "r²SCAN+rVV10": -0.54, "CCSD(T) on a cluster": -0.54, "HSE06-D3(BJ)": -0.65, "rev-vdW-DF2": -0.5, "RPBE": 0.13, "ωB97M-V on a cluster": -0.64}], "agreement": {"margin": 0.03, "all methods but RPBE and ωB97M-V on a cluster and CCSD(T) on a cluster": {"on_each_member's_sign": {"agree": 2, "disagree": 0}, "on_each_pair's_order": {"agree": 1, "disagree": 0}}, "all methods": {"on_each_member's_sign": {"agree": 0, "disagree": 2}, "on_each_pair's_order": {"agree": 1, "disagree": 0}}, "HSE06-D3(BJ) against r²SCAN+rVV10": {"on_each_member's_sign": {"agree": 2, "disagree": 0}, "on_each_pair's_order": {"agree": 1, "disagree": 0}, "mean_difference": -0.105, "mean_absolute_difference_as_percent_of_the_mean_size": 21.0, "mean_absolute_difference_in_changes_between_members_as_percent_of_their_mean_size": 12.5}, "rev-vdW-DF2 against r²SCAN+rVV10": {"on_each_member's_sign": {"agree": 2, "disagree": 0}, "on_each_pair's_order": {"agree": 1, "disagree": 0}, "mean_difference": 0.06, "mean_absolute_difference_as_percent_of_the_mean_size": 12.0, "mean_absolute_difference_in_changes_between_members_as_percent_of_their_mean_size": 50.0}, "RPBE against r²SCAN+rVV10": {"on_each_member's_sign": {"agree": 0, "disagree": 2}, "on_each_pair's_order": {"agree": 1, "disagree": 0}, "mean_difference": 0.66, "mean_absolute_difference_as_percent_of_the_mean_size": 132.0, "mean_absolute_difference_in_changes_between_members_as_percent_of_their_mean_size": 25.0}, "ωB97M-V on a cluster against r²SCAN+rVV10": {"on_each_member's_sign": {"agree": 2, "disagree": 0}, "on_each_pair's_order": {"agree": 1, "disagree": 0}, "mean_difference": -0.105, "mean_absolute_difference_as_percent_of_the_mean_size": 21.0, "mean_absolute_difference_in_changes_between_members_as_percent_of_their_mean_size": 12.5}}}, {"quantity": "the reaction energy, in eV", "methods_and_checks": ["Plane-wave PAW DFT on slabs in the DFT code, with no zero-point terms. A learned potential proposed the structures, r²SCAN+rVV10 converged them, and any other method is a single point on those. This sort of step missed our check against measurements. Against 3 measured activation energies of hydrides' and HCl's sticking on Si(001) and Ge(001), with zero-point terms added and the lowest of our mechanisms for each, r²SCAN+rVV10 was off by 0.33 eV on average (98% of their mean size), and too low in each. On the same structures the error was 0.26 eV (77%) in HSE06-D3(BJ), 0.21 eV (62%) in rev-vdW-DF2, 0.19 eV (57%) in RPBE. An apparent activation energy of sticking is only a rough measure of the saddle's energy from the gas. RPBE has no dispersion term, so can put a state that dispersion binds, as it does a large adsorbed molecule, far too high. The methods' agreement is therefore also counted without it. A value “on a cluster” is a hybrid's on the slab, corrected to the named method on a cluster that is cut from it, and so isn't independent of that hybrid's."], "members": [{"member": "Ge, at two bonded surface atoms (bare Ge and bare Ge)", "r²SCAN+rVV10": -2.01, "HSE06-D3(BJ)": -2.16, "rev-vdW-DF2": -1.62, "RPBE": -0.95, "ωB97M-V on a cluster": -2.12}, {"member": "Si, at two bonded surface atoms (bare Si and bare Si)", "r²SCAN+rVV10": -2.81, "CCSD(T) on a cluster": -2.88, "HSE06-D3(BJ)": -2.92, "rev-vdW-DF2": -2.58, "RPBE": -1.85, "ωB97M-V on a cluster": -2.88}], "agreement": {"margin": 0.03, "all methods but RPBE and ωB97M-V on a cluster and CCSD(T) on a cluster": {"on_each_member's_sign": {"agree": 2, "disagree": 0}, "on_each_pair's_order": {"agree": 1, "disagree": 0}}, "all methods": {"on_each_member's_sign": {"agree": 2, "disagree": 0}, "on_each_pair's_order": {"agree": 1, "disagree": 0}}, "HSE06-D3(BJ) against r²SCAN+rVV10": {"on_each_member's_sign": {"agree": 2, "disagree": 0}, "on_each_pair's_order": {"agree": 1, "disagree": 0}, "mean_difference": -0.13, "mean_absolute_difference_as_percent_of_the_mean_size": 5.4, "mean_absolute_difference_in_changes_between_members_as_percent_of_their_mean_size": 5.0}, "rev-vdW-DF2 against r²SCAN+rVV10": {"on_each_member's_sign": {"agree": 2, "disagree": 0}, "on_each_pair's_order": {"agree": 1, "disagree": 0}, "mean_difference": 0.31, "mean_absolute_difference_as_percent_of_the_mean_size": 12.9, "mean_absolute_difference_in_changes_between_members_as_percent_of_their_mean_size": 20.0}, "RPBE against r²SCAN+rVV10": {"on_each_member's_sign": {"agree": 2, "disagree": 0}, "on_each_pair's_order": {"agree": 1, "disagree": 0}, "mean_difference": 1.01, "mean_absolute_difference_as_percent_of_the_mean_size": 41.9, "mean_absolute_difference_in_changes_between_members_as_percent_of_their_mean_size": 12.5}, "ωB97M-V on a cluster against r²SCAN+rVV10": {"on_each_member's_sign": {"agree": 2, "disagree": 0}, "on_each_pair's_order": {"agree": 1, "disagree": 0}, "mean_difference": -0.09, "mean_absolute_difference_as_percent_of_the_mean_size": 3.7, "mean_absolute_difference_in_changes_between_members_as_percent_of_their_mean_size": 5.0}}}]}